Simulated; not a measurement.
{"formula": "BiCu3S3", "space_group": "P2_12_12_1", "property": "the optical frequencies, with the atoms that move in each", "method": {"name": "lattice dynamics at Γ, starting from the crystal as relaxed in PBE0", "program": "our DFT code", "run_in": "PBE0", "as_run": ["Our DFT code calculated the vibrations at Γ by perturbation theory in PBE0, for the relaxed crystal. The force constants come from a coarser k-mesh than usual, and are corrected by the change that r²SCAN shows between the two."], "in_general": "The harmonic frequencies at the zone centre of the primitive cell are calculated in the ground state's own method and magnetic order, for a metal or an insulator. They leave out the longitudinal shift, anharmonicity and the rest of the zone, so they can't show that a crystal is stable. Against 15 or more crystals' measurements, r²SCAN's and HSE06's highest frequency was typically 2 or 3% off, more if soft. Our DFT code gives the force constants, or VASP the forces on displaced atoms, from which our own scripts take them. The scripts impose the crystal's symmetry and the acoustic sum rule, and find the modes."}, "notes": ["Our DFT code calculated the vibrations at Γ by perturbation theory in PBE0, for the relaxed crystal. The force constants come from a coarser k-mesh than usual, and are corrected by the change that r²SCAN shows between the two."], "structure": {"cell": {"a": 6.778, "b": 7.936, "c": 10.365}, "sites": [["Bi", "4a", 0.1274, 0.2072, 0.2611], ["Cu", "4a", 0.0232, 0.563, 0.5406], ["Cu", "4a", 0.0777, 0.1873, 0.5978], ["Cu", "4a", 0.1454, 0.3539, 0.9052], ["S", "4a", 0.0806, 0.8136, 0.4293], ["S", "4a", 0.0925, 0.8306, 0.0615], ["S", "4a", 0.1107, 0.5569, 0.7528]], "relaxed_in": "PBE0", "starting_structure": "a measured one from the Crystallography Open Database"}, "values": {"lowest_optical_vibration_at_Γ_in_cm⁻¹": 22, "highest_vibration_at_Γ_without_the_longitudinal_shift_in_cm⁻¹": 342}, "notes_on_the_results": {"notes": ["Optical vibrations at Γ in cm⁻¹, each with the element that has the largest share of its kinetic energy: 22 (48% Bi), 28 (69% Cu), 32 (77% Cu), 40 (86% Cu), 40 (74% Cu), 46 (68% Bi), 49 (64% Cu), 49 (59% Bi), 50 (72% Bi), 51 (48% Cu), 51 (54% Bi), 54 (58% Cu), 59 (56% Cu), 60 (56% Cu), 60 (65% Cu), 61 (72% Cu), 61 (66% Cu), 63 (58% Cu), 65 (76% Cu), 67 (61% Bi), 70 (65% Cu), 72 (81% Cu), 72 (58% Cu), 74 (57% Cu), 76 (46% Cu), 77 (71% Cu), 84 (61% Cu), 85 (68% Cu), 87 (79% Cu), 88 (79% Cu), 99 (87% Cu), 101 (85% Cu), 104 (94% Cu), 105 (81% Cu), 107 (87% Cu), 119 (85% Cu), 120 (92% Cu), 126 (67% Cu), 126 (68% Cu), 126 (85% Cu), 140 (88% Cu), 144 (83% Cu), 151 (84% Cu), 153 (85% Cu), 156 (86% Cu), 215 (70% S), 222 (75% S), 230 (73% S), 234 (71% S), 236 (77% S), 237 (85% S), 241 (78% S), 243 (76% S), 244 (79% S), 246 (73% S), 250 (79% S), 253 (81% S), 262 (82% S), 266 (85% S), 267 (82% S), 281 (89% S), 282 (87% S), 283 (86% S), 284 (85% S), 291 (87% S), 291 (89% S), 297 (88% S), 298 (94% S), 302 (87% S), 304 (91% S), 310 (88% S), 311 (87% S), 315 (87% S), 315 (94% S), 316 (93% S), 327 (92% S), 331 (85% S), 336 (86% S), 336 (88% S), 338 (89% S), 342 (91% S). In a polar crystal these are the transverse frequencies.", "Each element's frequency in cm⁻¹, if one of its atoms moved in every primitive cell, all in step, with the other atoms held, as a root mean square over sites and directions: Bi 106, Cu 130 and S 264. The root mean square of all the frequencies at Γ, with the three acoustic ones as zero, is 197 cm⁻¹."]}, "run_times": {"this_calculation": ["Our DFT code, PBE0 DFPT Γ-point phonons with their ground state (28 atoms, 8 k-points): 73 min on 32 vCPUs (Intel Xeon).", "Our DFT code, r²SCAN DFPT Γ-point phonons with their ground state, 2 runs (28 atoms): 53 s (8 k-points) and 3.6 min (54 k-points) on 16 vCPUs (AMD EPYC).", "Together these used 40 vCPU-hours."]}}